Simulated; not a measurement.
{"formula": "PdBiSb", "space_group": "P4/nmm", "property": "electric field gradients and quadrupole couplings", "method": {"name": "r²SCAN+rVV10", "program": "our DFT code", "known_error": "In our tests on 74 crystals, 83 quadrupole couplings of various elements lay typically 10% from the measured ones, and within 25% four times in five, though small ones can be far off."}, "notes": ["The gradients are for atoms at rest. Vzz is the tensor's principal value of largest size. A coupling is the size of eQVzz/h, for the isotope's tabulated quadrupole moment Q (Stone, IAEA, INDC(NDS)-0833, 2021, and for Bi arXiv:2503.19488). The gradients are calculated with harder PAW data than usual, which can change the gradients at elements other than Bi by about a tenth.", "Spin–orbit coupling is left out, which can move the gradients at and beside Bi and Sb. In our tests it moved some heavy elements' by next to nothing, and Bi's in Bi₂Se₃ by over half.", "The gradient at Pd is what is left of large parts that cancel. In our repeats of gradients over 0.3 × 10²¹ V/m² that passed our other checks, our DFT code's and VASP's sizes differed by over a quarter at 3 of 36 sites of Pd and 12 of 55 of Pt."], "caution": "Some of these results are doubtful; see the notes after them.", "structure": {"origin_choice": 2, "cell": {"a": 4.722, "c": 6.652}, "sites": [["Pd", "2c", 0.25, 0.25, 0.2734], ["Bi", "2a", 0.75, 0.25, 0], ["Sb", "2b", 0.75, 0.25, 0.5]], "relaxed_in": "r²SCAN+rVV10", "starting_structure": "a calculated one from the Alexandria database"}, "values": {"sites": {"Pd": {"Vzz_1e21_V_per_m2": 0.54, "asymmetry": 0.0, "isotope": "105Pd", "quadrupole_coupling_size_MHz": 8.58, "highest_NQR_line_MHz": 2.57}, "Bi": {"Vzz_1e21_V_per_m2": 17.6, "asymmetry": 0.0, "Vzz_axis": "along c (towards a neighbouring Sb)", "isotope": "209Bi", "quadrupole_coupling_size_MHz": 180, "highest_NQR_line_MHz": 30.0}, "Sb": {"Vzz_1e21_V_per_m2": -7.46, "asymmetry": 0.0, "isotope": "121Sb", "quadrupole_coupling_size_MHz": 98.0, "highest_NQR_line_MHz": 29.4}}}, "ground_state": {"method": "r²SCAN+rVV10", "program": "our DFT code", "energy_above_hull_meV_per_atom": 53, "magnetic_order": "none"}, "notes_on_the_results": {"notes": ["By Löwdin's projections, Bi's p orbital along the axis of Vzz holds 0.98 electrons, and the two across it 1.04 each on average. These counts move charge from anions to cations, so they compare only between sites with like neighbours, and to about 0.03 electron. In our tests an imbalance of under 0.2 electron followed the gradient poorly.", "At Pd and Sb, a coarser mesh of k-points may change the gradient by up to a quarter, or by 0.04 × 10²¹ V/m² where it is small.", "The remaining notes are on the crystal's structure and ground state.", "Another structure of this formula, one built by analogy with a form of PtBiSb, in space group P2_13, lies 36 meV per atom below the crystal."]}, "run_times": {"this_property": ["Our DFT code, r²SCAN+rVV10 single point with electric field gradients (6 atoms, 2,592 k-points, 800 eV cutoff): 35 s on 16 vCPUs (Intel Xeon).", "Our DFT code, r²SCAN+rVV10 single point with electric field gradients (6 atoms, 1,280 k-points, 800 eV cutoff): 81 s on 4 vCPUs (Intel Xeon).", "Our DFT code, r²SCAN+rVV10 single point (6 atoms, 576 k-points): 19 s on 4 vCPUs (Intel Xeon).", "Together these used 16 vCPU-minutes."]}}